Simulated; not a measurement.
{"formula": "Rb3CeSc2S6", "space_group": "C2/m", "property": "relaxed structure and formation energy", "method": {"name": "r²SCAN+rVV10", "program": "dft", "known_error": "On compounds with a large volume per atom in our tests, it missed measured formation enthalpies by 0.06 eV per atom and volumes by 1.7% on average. Its competing phases and elements may have used any of our builds. Put on one zero, their energies agreed within 0.13 meV per atom in nine of ten, but about one magnetic run in fifty ended in another state."}, "notes": ["A learned potential took the relaxation's first steps, and DFT finished it. No distortion of lower symmetry was looked for, except any that an order of spins or orbitals brings, so the crystal may be unstable against one.", "The hull is built from a list of measured and predicted phases of these elements, in the same method. Most of those were relaxed by a learned potential and then loosely by DFT, which in a few left the potential's cell as it was.", "In our tests the cohesive energies of 22 transition metals missed by 0.4 eV per atom on average, and a compound carries its elements' errors in proportion.", "A label such as Rb1 counts that element's sites, in the structure's order.", "The formation energy is relative to bcc Rb, fcc Ce, hcp Sc (ferromagnetic in r²SCAN+rVV10, unlike the real metal; the moments lower that metal by about 40 meV per Sc atom) and orthorhombic S₈.", "Our list of phases has no other structure of this formula, so none was compared.", "r²SCAN leaves the 4f electron of trivalent Ce at the Fermi level, which can make an insulator a metal. A partly filled 4f shell has several states in r²SCAN, and a calculation can end in one that is up to 0.1 eV per atom above the lowest.", "Beside the open 4f shell of trivalent Ce, Eu or Yb, the gap in r²SCAN+rVV10 usually opens at the 4f levels, and was 4 to 8 times too narrow in our tests on five oxides.", "r²SCAN+rVV10 can choose the wrong magnetic order, or give one to a crystal that really has none.", "The moment on Ce is the spin alone, without the orbital moment, which opposes the spin and is usually larger."], "caution": "Some of these results are doubtful; see the notes after them.", "structure": {"cell": {"a": 6.879, "b": 11.914, "c": 7.916, "beta": 106.89}, "sites": [["Rb", "2a", 0, 0, 0], ["Rb", "4g", 0, 0.3378, 0], ["Ce", "2d", 0, 0.5, 0.5], ["Sc", "4h", 0, 0.167, 0.5], ["S", "4i", 0.207, 0, 0.6875], ["S", "8j", 0.241, 0.3222, 0.6892]], "relaxed_in": "r²SCAN+rVV10", "before_relaxation": {"source": "a calculated one from the Alexandria database", "space_group": "C2/m", "cell": {"a": 6.925, "b": 11.993, "c": 7.979, "beta": 106.85}, "sites": [["Rb", "2a", 0, 0, 0], ["Rb", "4g", 0, 0.3358, 0], ["Ce", "2d", 0, 0.5, 0.5], ["Sc", "4h", 0, 0.1669, 0.5], ["S", "4i", 0.2096, 0, 0.6861], ["S", "8j", 0.2387, 0.3237, 0.6869]]}}, "values": {"formation_energy_eV_per_atom": -2.037, "energy_above_hull_meV_per_atom": 22, "cohesive_energy_eV_per_atom": 4.85, "band_gap_eV": 0.42, "gap_is_direct": true, "least_direct_gap_eV": 0.42, "density_g_per_cm3": 3.63, "volume_Å3_per_atom": 25.87, "magnetic_order": "ferromagnetic", "kind_of_order_is_decided_in_this_method": false, "net_moment_μB_per_formula_unit": 1.0, "dimensions_of_bonding": 3, "is_polar": false, "nearest_neighbours_Å": {"Sc–S": 2.64, "Ce–S": 2.83, "Rb–S": 3.19}, "neighbours": {"Rb1": "6 S (2 at 3.19 and 4 at 3.34 Å)", "Rb2": "6 S (2 at 3.21, 2 at 3.32 and 2 at 3.35 Å)", "Ce": "6 S (2 at 2.83 and 4 at 2.84 Å) [CeS₆ octahedron, angles 83 to 97°]", "Sc": "6 S at 2.64 Å [ScS₆ octahedron, angles 82 to 94°]", "S1": "2 Sc at 2.64 Å, 1 Ce at 2.83 Å and 3 Rb (1 at 3.19 and 2 at 3.32 Å)", "S2": "2 Sc at 2.64 Å, 1 Ce at 2.84 Å and 3 Rb (1 at 3.21, 1 at 3.34 and 1 at 3.35 Å)"}, "shortest_distances_of_other_pairs_Å": {"Rb–Rb": 3.87, "Ce–Sc": 3.97, "Sc–Sc": 3.97}, "lowest_mixture_of_other_formulas": [{"formula": "RbScS2", "space_group": "R-3m", "share_of_atoms": 0.667, "formation_energy_eV_per_atom": -2.024}, {"formula": "RbCeS2", "space_group": "R-3m", "share_of_atoms": 0.333, "formation_energy_eV_per_atom": -2.128, "structure_is_from": "the Materials Project"}], "energy_above_that_mixture_meV_per_atom": 22}, "notes_on_the_results": {"notes": ["The lowest orders that were compared lie within 1 meV per magnetic atom of each other, so in this method the crystal would order only below about 10 K, if at all, unless other pairs of spins couple more strongly.", "Through its 6 S, Ce shares edges with 6 Sc. Through its 6 S, Sc shares edges with 3 Ce and 3 Sc. That count leaves out Rb.", "The magnetic order is undecided, since the lowest states are too close to rank with confidence.", "The band gap is direct, at the zone-boundary point k = (0, 1, 0). Both edges of the gap belong to the majority spin. The valence bands are as high at Γ, to within 0.01 eV. Here k is in the reciprocal axes of the conventional cell."]}, "run_times": {"relaxation_and_ground_state": ["The learned potential PET-MAD, first guess at the structure, which DFT may not use (12 atoms): 13 s on 4 vCPUs (Intel Xeon).", "r²SCAN+rVV10 single point, 2 runs (12 atoms, spin-polarised): 49 s (45 k-points, light settings) and 65 s (30 k-points) on 4 vCPUs (Intel Xeon).", "r²SCAN+rVV10 single point, 9 runs (spin-polarised): from 11 s (12 atoms, 48 k-points, light settings) to 67 s (24 atoms, 96 k-points) on 16 vCPUs, summing to 5.0 min.", "r²SCAN+rVV10 relaxation (12 atoms, 63 k-points, spin-polarised, 6 steps): 94 s on 16 vCPUs (Intel Xeon).", "r²SCAN+rVV10 single point (12 atoms, 45 k-points, light settings): 13 s on 4 vCPUs (Intel Xeon).", "r²SCAN+rVV10 single point, 2 runs (24 atoms, spin-polarised, light settings): 30 s (24 k-points) and 40 s (32 k-points) on 16 vCPUs (Intel Xeon).", "r²SCAN+rVV10 single point with band energies, 2 runs (12 atoms, 192 k-points, spin-polarised): 43 s (bands at 33 k-points) and 59 s (bands at 135 k-points) on 16 vCPUs (Intel Xeon).", "Together these used 2.7 vCPU-hours."]}}